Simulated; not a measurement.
{"formula": "AlAsS4", "space_group": "I-4", "property": "relaxed structure and formation energy", "method": {"name": "r²SCAN+rVV10", "program": "dft"}, "notes": ["A learned potential took the relaxation's first steps, and DFT finished it. No distortion of lower symmetry was looked for, except any that an order of spins or orbitals brings, so the crystal may be unstable against one.", "The hull is built from a list of measured and predicted phases of these elements, in the same method. Most of those were relaxed by a learned potential and then loosely by DFT, which in a few left the potential's cell as it was.", "The formation energy is relative to fcc Al, grey As and orthorhombic S₈.", "The gap in r²SCAN+rVV10 is typically 20 to 30% too narrow, by our tests."], "values": {"formation_energy_eV_per_atom": -0.517, "energy_above_hull_meV_per_atom": 80, "cohesive_energy_eV_per_atom": 3.7, "band_gap_eV": 1.87, "gap_is_direct": false, "least_direct_gap_eV": 2.19, "density_g_per_cm3": 2.73, "volume_Å3_per_atom": 23.35, "magnetic_order": "none", "dimensions_of_bonding": 3, "is_polar": false, "nearest_neighbours_Å": {"As–S": 2.18, "Al–S": 2.26}, "neighbours": {"Al": "4 S at 2.26 Å [AlS₄ tetrahedron, angles 103 to 122°]", "As": "4 S at 2.18 Å [AsS₄ tetrahedron, angles 106 to 116°]", "S": "1 As at 2.18 Å and 1 Al at 2.26 Å (As–S–Al 107°)"}, "lowest_mixture_of_other_formulas": [{"formula": "Al2S3", "space_group": "I4_1/amd", "share_of_atoms": 0.417, "formation_energy_eV_per_atom": -1.26, "structure_is_from": "the Materials Project"}, {"formula": "As2S3", "space_group": "P2_1/c", "share_of_atoms": 0.417, "formation_energy_eV_per_atom": -0.172, "structure_is_from": "the Materials Project"}, {"formula": "S", "share_of_atoms": 0.167}], "energy_above_that_mixture_meV_per_atom": 80}, "structure": {"cell": {"a": 5.581, "c": 8.996}, "sites": [["Al", "2a", 0, 0, 0], ["As", "2c", 0, 0.5, 0.25], ["S", "8g", 0.235, 0.2663, 0.1214]], "relaxed_in": "r²SCAN+rVV10", "before_relaxation": {"source": "a calculated one from the Alexandria database", "space_group": "I-4", "cell": {"a": 5.8, "c": 9.003}, "sites": [["Al", "2a", 0, 0, 0], ["As", "2c", 0, 0.5, 0.25], ["S", "8g", 0.2221, 0.2646, 0.1209]]}}, "notes_on_the_results": {"notes": ["Through its 4 S, Al shares corners with 4 As. Through its 4 S, As shares corners with 4 Al.", "Another structure of this formula, one built by analogy with a form of AlPS₄, in space group P-42c, lies 7 meV per atom above the crystal.", "No moments survive from a start with parallel spins.", "The band gap is indirect, from a point near k = (0.62, 0.02, 0) to the zone-boundary point k = (0, 0, 1). The least direct gap lies at the zone-boundary point k = (0, 0, 1). Here k is in the reciprocal axes of the conventional cell."], "on_the_method": {"known_error": "On compounds with a large volume per atom in our tests, it missed measured formation enthalpies by 0.06 eV per atom and volumes by 1.7% on average. Its competing phases and elements may have used any of our builds. Put on one zero, their energies agreed within 0.13 meV per atom in nine of ten, but about one magnetic run in fifty ended in another state."}}, "run_times": {"relaxation_and_ground_state": ["The learned potential PET-MAD, first guess at the structure, which DFT may not use (6 atoms): 17 s on 4 vCPUs (AMD EPYC).", "r²SCAN+rVV10 single point, 2 runs (6 atoms): 9 s (4×4×4 k-mesh, spin-polarised) and 11 s (300 k-points) on 4 vCPUs (Intel Xeon).", "r²SCAN+rVV10 relaxation (6 atoms, 4×4×4 k-mesh, 7 steps): 12 s on 4 vCPUs (Intel Xeon).", "r²SCAN+rVV10 single point with band energies, 2 runs (6 atoms, 4×4×4 k-mesh): 9 s (bands at 30 k-points) and 10 s (bands at 81 k-points) on 4 vCPUs (Intel Xeon).", "Together these used 4.5 vCPU-minutes."]}}